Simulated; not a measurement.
{"formula": "TaNbO2N2", "space_group": "C2/m", "property": "refractive index and optical absorption", "method": {"name": "r²SCAN by independent particles, moved to HSE06's gap, without excitons, local fields, phonons or spin–orbit coupling", "program": "dft", "known_error": "In our tests on 54 crystals with direct gaps over 1.2 eV, it missed the refractive index measured below the gap by 3% on average, while Abbe numbers were about a quarter too high, and absorption near the edge was often only half the measured."}, "notes": ["The onsets share the error of HSE06's gap. In our tests on 25 oxides of early transition metals to which it gave 2 to 4 eV, HSE06 missed the measured gap, mostly an edge of absorption, by 0.4 eV on average, and was usually too wide.", "Coordinates of k are in the reciprocal axes of the conventional cell.", "The remaining notes are on the crystal's structure and ground state.", "The gap in r²SCAN is typically 20 to 30% too narrow, by our tests."], "values": {"refractive_index_at_long_wavelengths": 2.58, "electronic_permittivity": 6.63, "refractive_index_at_589_nm": 2.74, "refractive_index_at_589_nm_by_polarisation": {"nearly perpendicular to the ab plane": 2.59, "along b": 2.72, "at 8° from a": 2.91}, "birefringence_at_long_wavelengths": 0.251, "birefringence_at_589_nm": 0.326, "abbe_number": 12, "onset_of_direct_absorption_at_1_per_μm_eV": 3.21, "onset_above_band_gap_eV": 0.16, "onset_of_direct_absorption_at_10_per_μm_eV": 3.33, "direct_absorption_at_589_nm_per_μm": 0, "efficiency_of_an_ideal_solar_cell_0.5_μm_thick_by_direct_absorption_percent": 2.8}, "structure": {"cell": {"a": 13.086, "b": 3.855, "c": 6.746, "beta": 107.77}, "sites": [["Ta", "4i", 0.1046, 0, 0.211], ["Nb", "4i", 0.1857, 0, 0.8065], ["O", "4i", 0.1411, 0, 0.5068], ["O", "4i", 0.3681, 0, 0.7905], ["N", "4i", 0.0539, 0, 0.8625], ["N", "4i", 0.2575, 0, 0.148]], "relaxed_in": "r²SCAN", "starting_structure": "a calculated one, made by putting other elements into a structure from the Materials Project or the Crystallography Open Database and relaxing it with the learned potential PET-OMat"}, "ground_state": {"method": "r²SCAN", "program": "dft", "energy_above_hull_meV_per_atom": 41, "magnetic_order": "none"}, "notes_on_the_results": {"notes": ["Every transition is moved up by 0.74 eV, which makes the least direct gap 3.13 eV, as in HSE06. The band gap in HSE06 is 3.05 eV, and without phonons nothing is absorbed between the two.", "The transition across r²SCAN's least direct gap, at the zone-boundary point k = (1, 0, 0), is weak: its Kane energy 2|p|²/m is 0.60 eV, as a mean over polarisations. The first transition at that point whose mean Kane energy is 1 eV or more lies 0.14 eV higher.", "Some polarisation reaches 1 per μm at 3.14 eV, and at 3.47 eV all of them do, a spread of 0.33 eV. The first polarisation lies at 16° from a and the last along c, 57° apart.", "Up to 10 eV, the mean ε₂, smoothed, has peaks of 11 at 5.1 eV and 5.4 at 9.1 eV.", "Sunlight (AM1.5G) offers 1.6 mA/cm² above the band gap of 3.05 eV, of which a film 500 nm thick on a mirror, with no reflection at its front, absorbs 1.1 by direct transitions. With only the radiative loss of a perfect absorber with that gap, a film's efficiency would be 2.8%."]}, "run_times": {"this_property": ["HSE06 single point with band energies (12 atoms, 72 k-points, bands at 6 k-points): 20 s on 16 vCPUs (AMD EPYC).", "r²SCAN single point with independent-particle optics, 2 runs (12 atoms, 120 k-points): 16 s (1 k-point for the optics, 38 empty bands) and 11 min (56 empty bands) on 4 vCPUs (AMD EPYC).", "Together these used 51 vCPU-minutes."]}}